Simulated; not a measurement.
{"formula": "C10H8Cu3I3N2S", "space_group": "P-1", "property": "electric field gradients and quadrupole couplings", "method": {"name": "r²SCAN+rVV10", "program": "dft", "known_error": "In our tests on 74 crystals, 83 quadrupole couplings of various elements lay typically 10% from the measured ones, and within 25% four times in five, though small ones can be far off."}, "notes": ["The gradients are for atoms at rest. Vzz is the tensor's principal value of largest size. A coupling is the size of eQVzz/h, for the isotope's tabulated quadrupole moment Q (Stone, IAEA, INDC(NDS)-0833, 2021). A site's number counts its element's sites in the structure's order.", "Spin–orbit coupling is left out, which can move the gradients at and beside I. In our tests it moved some heavy elements' by next to nothing, and Bi's in Bi₂Se₃ by over half.", "Our tests had no ²H, and no ¹⁴N in a molecule. Where water or a CH₃, NH₃ or NH₄ group turns, a measured coupling is an average, and can be far smaller.", "The remaining notes are on the crystal's structure and ground state.", "r²SCAN binds monovalent Cu in halides too weakly against divalent Cu and the metal, by 0.3 to 0.5 eV for each Cu atom in our tests against measurement. So it makes the real CuCl, CuBr and CuI unstable, and halides with less Cu too stable.", "r²SCAN+rVV10 puts Cu's and Ag's filled d levels too high, so such a compound's gap is typically 0.6 to 1.1 eV too narrow, and can close."], "caution": "Some of these results are doubtful; see the notes after them.", "structure": {"cell": {"a": 9.6, "b": 9.935, "c": 10.126, "alpha": 61.63, "beta": 62.34, "gamma": 80.67}, "sites": [["N", "2i", 0.0528, 0.3207, 0.361], ["N", "2i", 0.3321, 0.7359, 0.0604], ["H", "2i", 0.0383, 0.3561, 0.1495], ["H", "2i", 0.0844, 0.3059, 0.5559], ["H", "2i", 0.1505, 0.8593, 0.0127], ["H", "2i", 0.2014, 0.6046, 0.9637], ["H", "2i", 0.2487, 0.5505, 0.389], ["H", "2i", 0.2903, 0.1442, 0.1123], ["H", "2i", 0.3218, 0.1006, 0.7988], ["H", "2i", 0.4779, 0.3736, 0.8975], ["Cu", "2i", 0.0841, 0.8786, 0.4903], ["Cu", "2i", 0.3226, 0.9506, 0.5163], ["Cu", "2i", 0.4663, 0.6448, 0.4691], ["C", "2i", 0.0853, 0.4039, 0.1984], ["C", "2i", 0.1109, 0.3755, 0.4249], ["C", "2i", 0.1755, 0.5422, 0.0951], ["C", "2i", 0.2031, 0.5123, 0.3315], ["C", "2i", 0.2347, 0.5957, 0.1646], ["C", "2i", 0.2745, 0.8671, 0.9798], ["C", "2i", 0.3705, 0.9983, 0.8628], ["C", "2i", 0.413, 0.1381, 0.088], ["C", "2i", 0.4671, 0.0028, 0.1809], ["C", "2i", 0.4858, 0.7343, 0.0305], ["S", "2i", 0.3396, 0.8432, 0.3477], ["I", "2i", 0.04, 0.9639, 0.7253], ["I", "2i", 0.2654, 0.416, 0.7247], ["I", "2i", 0.4762, 0.2244, 0.3704]], "relaxed_in": "r²SCAN+rVV10", "starting_structure": "a measured one from the Crystallography Open Database"}, "values": {"sites": {"N1": {"Vzz_1e21_V_per_m2": -6.66, "asymmetry": 0.18, "isotope": "14N", "quadrupole_coupling_size_MHz": 3.29, "highest_NQR_line_MHz": 2.61}, "N2": {"Vzz_1e21_V_per_m2": -4.88, "asymmetry": 0.14, "isotope": "14N", "quadrupole_coupling_size_MHz": 2.41, "highest_NQR_line_MHz": 1.9}, "H1": {"Vzz_1e21_V_per_m2": 2.78, "asymmetry": 0.08, "isotope": "2H", "quadrupole_coupling_size_MHz": 0.192, "highest_NQR_line_MHz": 0.148}, "H2": {"Vzz_1e21_V_per_m2": 2.77, "asymmetry": 0.07, "isotope": "2H", "quadrupole_coupling_size_MHz": 0.191, "highest_NQR_line_MHz": 0.147}, "H3": {"Vzz_1e21_V_per_m2": 2.8, "asymmetry": 0.1, "isotope": "2H", "quadrupole_coupling_size_MHz": 0.193, "highest_NQR_line_MHz": 0.15}, "H4": {"Vzz_1e21_V_per_m2": 2.8, "asymmetry": 0.07, "isotope": "2H", "quadrupole_coupling_size_MHz": 0.193, "highest_NQR_line_MHz": 0.148}, "H5": {"Vzz_1e21_V_per_m2": 2.78, "asymmetry": 0.06, "isotope": "2H", "quadrupole_coupling_size_MHz": 0.192, "highest_NQR_line_MHz": 0.147}, "H6": {"Vzz_1e21_V_per_m2": 2.8, "asymmetry": 0.07, "isotope": "2H", "quadrupole_coupling_size_MHz": 0.194, "highest_NQR_line_MHz": 0.149}, "H7": {"Vzz_1e21_V_per_m2": 2.78, "asymmetry": 0.08, "isotope": "2H", "quadrupole_coupling_size_MHz": 0.192, "highest_NQR_line_MHz": 0.148}, "H8": {"Vzz_1e21_V_per_m2": 2.74, "asymmetry": 0.1, "isotope": "2H", "quadrupole_coupling_size_MHz": 0.189, "highest_NQR_line_MHz": 0.147}, "Cu1": {"Vzz_1e21_V_per_m2": -5.57, "asymmetry": 0.24, "Vzz_axis": "towards a neighbouring N", "isotope": "63Cu", "quadrupole_coupling_size_MHz": 29.6, "highest_NQR_line_MHz": 15.0}, "Cu2": {"Vzz_1e21_V_per_m2": -2.42, "asymmetry": 0.35, "Vzz_axis": "at 84° to its shortest bond (to S)", "isotope": "63Cu", "quadrupole_coupling_size_MHz": 12.9, "highest_NQR_line_MHz": 6.58}, "Cu3": {"Vzz_1e21_V_per_m2": 2.61, "asymmetry": 0.92, "Vzz_axis": "at 79° to its shortest bond (to S)", "isotope": "63Cu", "quadrupole_coupling_size_MHz": 13.9, "highest_NQR_line_MHz": 7.86}, "C1": {"Vzz_1e21_V_per_m2": 3.09, "asymmetry": 0.84}, "C2": {"Vzz_1e21_V_per_m2": 3.17, "asymmetry": 0.79}, "C3": {"Vzz_1e21_V_per_m2": 2.72, "asymmetry": 0.21}, "C4": {"Vzz_1e21_V_per_m2": 2.83, "asymmetry": 0.18}, "C5": {"Vzz_1e21_V_per_m2": -3.32, "asymmetry": 0.16}, "C6": {"Vzz_1e21_V_per_m2": -3.27, "asymmetry": 0.4}, "C7": {"Vzz_1e21_V_per_m2": 2.65, "asymmetry": 0.37}, "C8": {"Vzz_1e21_V_per_m2": 2.5, "asymmetry": 0.31}, "C9": {"Vzz_1e21_V_per_m2": 2.98, "asymmetry": 0.83}, "C10": {"Vzz_1e21_V_per_m2": -3.35, "asymmetry": 0.39}, "S": {"Vzz_1e21_V_per_m2": 16.1, "asymmetry": 0.63, "isotope": "33S", "quadrupole_coupling_size_MHz": 27.0, "highest_NQR_line_MHz": 14.4}, "I1": {"Vzz_1e21_V_per_m2": -30.8, "asymmetry": 0.62, "isotope": "127I", "quadrupole_coupling_size_MHz": 512, "highest_NQR_line_MHz": 144}, "I2": {"Vzz_1e21_V_per_m2": 30.3, "asymmetry": 0.55, "isotope": "127I", "quadrupole_coupling_size_MHz": 503, "highest_NQR_line_MHz": 144}, "I3": {"Vzz_1e21_V_per_m2": -17.5, "asymmetry": 0.66, "isotope": "127I", "quadrupole_coupling_size_MHz": 291, "highest_NQR_line_MHz": 81.4}}}, "ground_state": {"method": "r²SCAN+rVV10", "program": "dft", "energy_above_hull_meV_per_atom": 230, "magnetic_order": "none"}, "notes_on_the_results": {"notes": ["By Löwdin's projections, Cu1's d orbitals hold 9.82 electrons, and dxy + dx²−y² − (dxz + dyz)/2 − dz² is +0.01, with z along the axis of Vzz; Cu2's d orbitals hold 9.86 electrons, and dxy + dx²−y² − (dxz + dyz)/2 − dz² is −0.04, with z along the axis of Vzz; Cu3's d orbitals hold 9.87 electrons, and dxy + dx²−y² − (dxz + dyz)/2 − dz² is −0.03, with z along the axis of Vzz. These counts move charge from anions to cations, so they compare only between sites with like neighbours, and to about 0.03 electron. A positive imbalance makes Vzz more positive, but uneven p orbitals, which aren't counted, often outweigh it.", "Where the asymmetry is near 1, Vzz's sign and axis say little."]}, "run_times": {"this_property": ["r²SCAN+rVV10 single point with electric field gradients (54 atoms, 4×4×4 k-mesh): 68 s on 16 vCPUs (AMD EPYC).", "r²SCAN+rVV10 single point (54 atoms, 4×4×4 k-mesh): 87 s on 16 vCPUs (AMD EPYC).", "Together these used 41 vCPU-minutes."]}}